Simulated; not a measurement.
{"formula": "Sc4TiCo5", "space_group": "P4/mmm", "property": "orbital make-up of the electronic states", "method": {"name": "r²SCAN, with Löwdin's projections of the states", "program": "our DFT code", "known_error": "In our tests on 61 crystals, our DFT code and VASP agreed within 0.05 eV on a centre and 1 point on a share nine times in ten, but another choice of orbitals often changes a share by 10 to 60% of itself, and typically moves a centre by 0.1 eV, or by 0.3 for an early metal's d and 0.7 for a metal's p."}, "notes": ["Our DFT code projects the states on free atoms' orbitals, made orthogonal by Löwdin's method, and our own script averages over energy, so counts and shares are approximate.", "A shell's centre is the mean energy of the middle 80% of its filled states, over all its element's atoms, and its marks are the means around their 10% and 90% points. Its count includes its share of the bonds, so a formally empty shell has one too.", "Energies are from the Fermi level, and states are counted down to −12 eV, or −17 for Sc 3d and Ti 3d. A shell may have gaps between its marks, so its centre is a mean and needn't be a level. Weight in a distant band can pull a mark far out, and the centre too.", "Densities of states are of both spins, and are converged to about 5%, except beside narrow peaks and in dips. Those at the Fermi level are averaged over about 0.1 eV, so beside a steep edge they take in its tail.", "The rest of the states lies in shells that aren't named, such as most elements' outer s, or in no orbital, as between the atoms. Most metals' empty p shells aren't projected on, so their neighbours' counts and shares take in part of that weight.", "The d shell of Sc is wide enough to take in part of the neighbours' states, so its weight in the filled states and at the Fermi level can be too high.", "The remaining notes are on the crystal's structure and ground state.", "r²SCAN puts the magnetic metals Cr, Fe and Co too low in energy beside many of their compounds, so one that has been made can seem unstable, most of all where that element is among its competing phases.", "r²SCAN can give a metal moments that are too large, or that the real one lacks, and can choose the wrong order."], "values": {"filled_shells": {"Sc 3d": {"electrons_per_atom": 2.0, "centre_eV": -1.72, "lower_mark_eV": -3.3, "upper_mark_eV": -0.6}, "Ti 3d": {"electrons_per_atom": 2.9, "centre_eV": -2.11, "lower_mark_eV": -3.7, "upper_mark_eV": -0.6}, "Co 3d": {"electrons_per_atom": 7.9, "centre_eV": -1.77, "lower_mark_eV": -3.0, "upper_mark_eV": -0.8}}, "states_at_the_fermi_level_per_eV_per_atom": 0.35, "mean_states_per_eV_per_atom_in_ranges_from_the_fermi_level": {"−1.5 to 0 eV": 1.47, "−0.3 to 0 eV": 0.39, "0 to 0.3 eV": 0.34, "0 to 1.5 eV": 0.55}, "shares_at_the_fermi_level_percent": {"Sc 3d": 29, "Co 3d": 21, "Ti 3d": 14, "the rest": 36}, "states_at_the_fermi_level_per_eV_per_atom_of_its_element": {"Sc 3d": 0.26, "Ti 3d": 0.48, "Co 3d": 0.15}}, "structure": {"cell": {"a": 3.098, "c": 15.629}, "sites": [["Sc", "2g", 0, 0, 0.1973], ["Sc", "2g", 0, 0, 0.3989], ["Ti", "1a", 0, 0, 0], ["Co", "1d", 0.5, 0.5, 0.5], ["Co", "2h", 0.5, 0.5, 0.0885], ["Co", "2h", 0.5, 0.5, 0.2961]], "relaxed_in": "r²SCAN", "starting_structure": "a calculated one from the Open Quantum Materials Database"}, "ground_state": {"method": "r²SCAN", "program": "our DFT code", "energy_above_hull_meV_per_atom": 6, "magnetic_order": "ferrimagnetic"}, "notes_on_the_results": {"notes": ["Within 1.5 eV of the Fermi level the density of states, per eV and atom and averaged over about 0.1 eV, is highest (2.38) at the lower end of that range. Within 1.5 eV of the Fermi level it is lowest (0.31) at +0.35 eV."]}, "run_times": {"this_property": ["Our DFT code, r²SCAN single point with density of states (10 atoms, 363 k-points, 2,205-point k-mesh for the density of states, spin-polarised): 40 s on 16 vCPUs (AMD EPYC)."]}}